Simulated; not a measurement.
{"formula": "Cu", "space_group": "Fm-3m", "property": "surface energy and work function", "of": {"face": "(1 1 0)", "termination": "Cu, with Cu at 1.27 Å beneath it as cut"}, "method": {"name": "r²SCAN on a slab", "program": "dft", "known_error": "In our r²SCAN tests, work functions were 0.2 eV too low on average and up to 0.7 (37 faces of 16 crystals), and five elements' mean surface energies within 21% of measurement; compounds' are untested."}, "notes": ["The surface stress is rough: in our test on one face of a metal, it went from 0.8 to 1.9 N/m with the mesh and the thickness.", "The cut breaks 66.3 Cu–Cu (2.53 Å) bonds per nm², for the two new faces together.", "The slab is bare and stoichiometric. A learned potential (PET-OMat) chose its cut and starting positions, from which r²SCAN relaxed it. A reconstruction may have been missed, and no other thickness was tried."], "caution": "The crystal's structure or ground state is in some doubt; see the notes after the results.", "structure": {"cell": {"a": 3.577}, "sites": [["Cu", "4a", 0, 0, 0]], "relaxed_in": "r²SCAN", "starting_structure": "a measured one from the Crystallography Open Database", "slab": {"atoms": 12, "thickness_A": 15.2, "surface_cell": {"a": 2.53, "b": 3.58, "gamma": 90.0}}}, "values": {"surface_energy_J_per_m2": 1.84, "work_function_eV": 4.45, "tensile_surface_stress_averaged_over_directions_N_per_m": 1.8, "outer_atoms_move_out_from_slab_middle_A": {"Cu": -0.08}}, "measured": ["The measured work function is 4.65 eV (quoted by Aryal et al., arXiv:2507.18933, 2025).", "The measured work function is 4.73 eV, on the (100) face, on a single crystal (quoted by Tran et al., arXiv:1902.07811, 2019).", "The measured work function is 4.48 eV, on the (110) face, by Fowler's photoelectric method, on a single crystal (Gartland et al., Physical Review Letters, 1972).", "The measured work function is 4.94 eV, on the (111) face, by Fowler's photoelectric method, on a single crystal (Gartland et al., Physical Review Letters, 1972).", "The measured work function is 4.53 eV, on the (112) face, by Fowler's photoelectric method, on a single crystal (Gartland et al., Physical Review Letters, 1972).", "A measured value depends on the face, and on how clean and flat the surface was.", "Measured on Cu (Fm-3m): mean surface energy 1.67 J/m².", "Measured: work function 4.48 eV (fcc, single crystal, (110) face, photoemission).", "Measured: work function 4.7 eV (fcc, (110) face).", "Measured: work function 4.5 eV (single crystal, (110) face, angle-resolved photoemission)."], "ground_state": {"method": "r²SCAN", "program": "dft", "energy_above_hull_meV_per_atom": 0, "magnetic_order": "none"}, "notes_on_the_results": {"notes": ["Another cut of this face gives 1.86 J/m².", "The remaining notes are on the crystal's structure and ground state.", "Learned potentials relaxed some other structures of this formula and put them higher, and DFT didn't calculate them, so one may still be lower."]}, "run_times": {"this_property": ["The learned potential PET-OMat, screening and relaxations of candidate slabs, 3 runs (at most 112 atoms): from 17 s (1 face) to 31 s (7 faces) on 16 vCPUs, summing to 73 s.", "r²SCAN relaxation in a fixed cell, 2 runs (225 k-points, cell with vacuum, 4 steps): 27 s (8 atoms) and 44 s (9 atoms) on 4 vCPUs (AMD EPYC).", "r²SCAN relaxation in a fixed cell, 2 runs (cell with vacuum): 50 s (12 atoms, 165 k-points, 3 steps) and 1.9 min (24 atoms, 90 k-points, 4 steps) on 16 vCPUs.", "r²SCAN single point, 5 runs: from 11 s (8 atoms, 484 k-points, cell with vacuum) to 26 s (9 atoms, 484 k-points, cell with vacuum) on 4 vCPUs (AMD EPYC), summing to 86 s.", "r²SCAN single point, 3 runs: from 22 s (12 atoms, 352 k-points, cell with vacuum) to 39 s (2 atoms, 9,152 k-points) on 16 vCPUs, summing to 98 s.", "Together these used 99 vCPU-minutes.", "These runs were for 4 cuts of its faces together."]}}